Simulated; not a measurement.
{"formula": "Rb4AgAuP2", "space_group": "C2/m", "property": "Mössbauer parameters", "of": {"nucleus": "197Au"}, "method": {"name": "r²SCAN+rVV10", "program": "dft", "known_error": "Those of linear gold(I) were 11 to 38% too small, and those of square-planar gold(III) up to 1.9 mm/s off, most of all where the measured one is near zero."}, "notes": ["Spin–orbit coupling is left out, which can move the gradients at and beside Au. In our tests it moved some heavy elements' by next to nothing, and Bi's in Bi₂Se₃ by over half.", "The line was fitted to shifts from −1.47 to +2.45 mm/s, so one outside that range may be further off.", "The remaining notes are on the crystal's structure and ground state.", "The gap in r²SCAN+rVV10 is typically 20 to 30% too narrow, by our tests."], "structure": {"cell": {"a": 7.737, "b": 10.207, "c": 6.114, "beta": 90.44}, "sites": [["Rb", "8j", 0.1426, 0.3294, 0.7475], ["Ag", "2a", 0, 0, 0], ["Au", "2c", 0, 0, 0.5], ["P", "4i", 0.2433, 0, 0.7479]], "relaxed_in": "r²SCAN+rVV10", "starting_structure": "a calculated one from the Open Quantum Materials Database"}, "values": {"sites": {"Au": {"isomer_shift_mm_per_s": null, "quadrupole_splitting_mm_per_s": -6.19, "Vzz_1e21_V_per_m2": -58.2, "asymmetry": 0.09, "Vzz_axis": "towards a neighbouring P"}}}, "ground_state": {"method": "r²SCAN+rVV10", "program": "dft", "energy_above_hull_meV_per_atom": 0, "magnetic_order": "none"}, "notes_on_the_results": {"notes": ["The parameters are for atoms at rest. Velocities are for the γ ray of 77.3 keV. The splitting has the sign of eQVzz, for the ground level's tabulated quadrupole moment Q of +547 mb (Stone, IAEA, INDC(NDS)-0833, 2021).", "At Au the isomer shift comes out as +4.02 mm/s.", "By Löwdin's projections in the DFT code, Au's d orbitals hold 9.72 electrons, and dxy + dx²−y² − (dxz + dyz)/2 − dz² is +0.21, with z along the axis of Vzz. These counts move charge from anions to cations, so they compare only between sites with like neighbours, and to about 0.03 electron. A positive imbalance makes Vzz more positive, but uneven p orbitals, which aren't counted, often outweigh it.", "The isomer shift is against a source in Pt, from the density at the nucleus by a straight line that is fitted to the measured shifts of 12 sites. It misses those by nearly a fifth of their range, so the shift isn't given as a value."]}, "run_times": {"this_property": ["r²SCAN+rVV10 single point with electric field gradients (8 atoms, 150 k-points): 55 s on 4 vCPUs (Intel Xeon).", "r²SCAN+rVV10 single point (8 atoms, 150 k-points): 37 s on 4 vCPUs (Intel Xeon).", "Together these used 6.1 vCPU-minutes."]}}